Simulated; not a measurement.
{"formula": "BaMgMnS3", "space_group": "Cmcm", "property": "phonon spectrum", "method": {"name": "harmonic phonons by finite displacements in r²SCAN", "program": "The DFT code for the forces and phonopy 4.13 for the interpolation, with our own scripts for the force constants and sums", "known_error": "In our tests of r²SCAN on magnetic insulators, mostly with a U, the highest optical frequency at Γ, without any longitudinal shift, was typically 1% from the measured one and at worst 35% (17 crystals), and the entropy, which lacks the spins' part, up to 22% too low (4)."}, "notes": ["The force constants are from frozen waves at 8 distinct wavevectors, on a superlattice that is at least 8 Å across.", "Its magnetic state has less symmetry than its space group, as has any distortion that comes with it, which can split modes, and where it makes two kinds of one named point, the softer is listed.", "The LO–TO splitting is from Born charges and ε∞ found by perturbation theory with PBEsol+U, on the crystal as relaxed in PBEsol+U, with a U of 3.9 eV on Mn, so the longitudinal modes and the highest frequency are less sure than the rest.", "The optical frequencies at Γ are without the shift of the longitudinal modes.", "On a superlattice under 10 Å across the displacements may be off by 5% or more, since it has few of the long waves on which they rest.", "The sums over the modes are given whether or not the crystal survives to each temperature, and leave out anharmonicity, thermal expansion and the spins' part.", "An instability between the calculated wavevectors could be missed, as could a weak one to a uniform strain.", "The Debye temperature is that of a Debye spectrum with the same mean frequency, and can lie far from the usual one, which rests on the sound waves.", "The dispersion's lines are in the reciprocal axes of the conventional cell, and run from Γ up to the wave that doubles the primitive cell. A point with * is interpolated, which is least sure for the lowest branches, and can make a real mode imaginary. At ζ = 0 the longitudinal modes have their shift for that direction. On a superlattice under 10 Å across, a low mode with * can be off by half or more, as one was in our test of HfVGe. The moments make some equivalent directions unlike. Each line is only one of those, and its indices don't say which.", "Wavevectors q are in the reciprocal axes of the conventional cell. After ≡ comes the shortest equivalent one.", "The remaining notes are on the crystal's structure and ground state.", "r²SCAN can choose the wrong magnetic order, or give one to a crystal that really has none."], "caution": "The crystal's structure or ground state is in some doubt; see the notes after the results.", "structure": {"cell": {"a": 4.037, "b": 13.673, "c": 9.859}, "sites": [["Ba", "4c", 0, 0.2517, 0.25], ["Mg", "4a", 0, 0, 0], ["Mn", "4c", 0, 0.5276, 0.25], ["S", "4c", 0, 0.9345, 0.25], ["S", "8f", 0, 0.3733, 0.5555]], "relaxed_in": "r²SCAN", "starting_structure": "a calculated one from the Open Quantum Materials Database"}, "values": {"has_imaginary_modes": false, "highest_frequency_cm-1": 369, "optical_frequencies_at_gamma_cm-1": [59, 60, 63, 75, 96, 115, 120, 124, 124, 129, 133, 136, 143, 149, 150, 159, 163, 172, 174, 209, 212, 228, 247, 258, 261, 263, 272, 317, 319, 322, 327, 335, 354], "highest_longitudinal_frequency_at_gamma_cm-1": 369, "frequencies_at_zone_boundary_cm-1": {"q = (0, 0, 1/2)": [33, 33, 44, 44, 64, 64, 95, 95, 102, 102, 128, 128, 135, 135, 145, 145, 146, 146, 173, 173, 175, 175, 192, 192, 239, 239, 268, 268, 289, 289, 320, 320, 324, 324, 358, 358], "q = (1, 0, 0) ≡ (0, 1, 0)": [39, 49, 60, 63, 66, 75, 85, 104, 110, 113, 114, 114, 127, 129, 131, 140, 147, 152, 161, 162, 175, 176, 207, 217, 242, 245, 258, 265, 270, 295, 314, 319, 321, 322, 341, 366], "q = (1/2, 1/2, 0)": [48, 50, 80, 82, 85, 95, 100, 116, 122, 124, 124, 132, 139, 149, 149, 152, 160, 167, 184, 190, 196, 204, 213, 215, 217, 237, 238, 262, 274, 302, 308, 310, 318, 323, 333, 335], "q = (1/2, 1/2, 1/2)": [49, 49, 81, 81, 92, 92, 104, 104, 123, 123, 131, 131, 141, 141, 146, 146, 173, 173, 193, 193, 206, 206, 207, 207, 212, 212, 254, 254, 296, 296, 308, 308, 314, 314, 338, 338], "q = (1, 0, 1/2) ≡ (0, 1, 1/2)": [52, 52, 66, 66, 87, 87, 91, 91, 99, 99, 110, 110, 130, 130, 142, 142, 147, 147, 174, 174, 176, 176, 193, 193, 236, 236, 280, 280, 283, 283, 319, 319, 320, 320, 352, 352]}, "dispersion_cm-1": {"(ζ, 0, 0)": {"ζ = 0": [0, 0, 0, 59, 60, 63, 75, 98, 115, 120, 124, 124, 129, 133, 136, 143, 149, 152, 159, 163, 172, 209, 212, 228, 244, 247, 258, 261, 263, 272, 317, 319, 327, 335, 354, 355], "ζ = 1/2*": [48, 50, 78, 83, 85, 95, 102, 116, 117, 123, 129, 131, 139, 148, 150, 152, 160, 168, 185, 191, 195, 203, 211, 213, 221, 237, 238, 262, 273, 302, 307, 310, 318, 323, 333, 335], "ζ = 1": [39, 49, 60, 63, 66, 75, 85, 104, 110, 113, 114, 114, 127, 129, 131, 140, 147, 152, 161, 162, 175, 176, 207, 217, 242, 245, 258, 265, 270, 295, 314, 319, 321, 322, 341, 366]}, "(0, ζ, 0)": {"ζ = 0": [0, 0, 0, 59, 60, 63, 75, 96, 115, 120, 124, 124, 133, 136, 143, 148, 150, 159, 161, 163, 172, 174, 212, 219, 228, 247, 258, 263, 264, 300, 317, 319, 322, 327, 335, 369], "ζ = 1/2*": [23, 36, 58, 59, 64, 66, 72, 89, 114, 117, 123, 125, 128, 133, 141, 145, 150, 151, 160, 163, 173, 175, 211, 214, 237, 246, 258, 263, 268, 298, 315, 319, 322, 323, 338, 368], "ζ = 1": [39, 49, 60, 63, 66, 75, 85, 104, 110, 113, 114, 114, 127, 129, 131, 140, 147, 152, 161, 162, 175, 176, 207, 217, 242, 245, 258, 265, 270, 295, 314, 319, 321, 322, 341, 366]}, "(0, 0, ζ)": {"ζ = 0": [0, 0, 0, 59, 63, 63, 75, 96, 115, 120, 124, 129, 133, 136, 137, 143, 149, 150, 163, 167, 172, 174, 209, 214, 228, 247, 261, 263, 272, 302, 317, 319, 322, 335, 354, 357], "ζ = 1/4*": [17, 25, 35, 53, 56, 72, 76, 97, 110, 111, 128, 130, 131, 136, 141, 143, 148, 149, 167, 170, 172, 174, 202, 204, 234, 242, 265, 271, 274, 299, 319, 320, 321, 331, 356, 358], "ζ = 1/2": [33, 33, 44, 44, 64, 64, 95, 95, 102, 102, 128, 128, 135, 135, 145, 145, 146, 146, 173, 173, 175, 175, 192, 192, 239, 239, 268, 268, 289, 289, 320, 320, 324, 324, 358, 358]}}, "density_of_states": {"bin_width_cm-1": 20, "percent_of_modes": [0, 1, 6, 6, 8, 5, 11, 10, 7, 8, 6, 4, 3, 6, 3, 7, 7, 3, 0]}, "mean_frequency_cm-1": 184, "mean_frequency_by_element_cm-1": {"Ba": 81, "Mg": 196, "Mn": 182, "S": 215}, "debye_temperature_of_the_mean_frequency_K": 353, "widest_gap_cm-1": 0, "zero_point_energy_meV_per_atom": 34.2, "vibrational_free_energy_meV_per_atom": {"50 K": 34, "100 K": 30, "200 K": 12, "298 K": -17, "600 K": -147, "1000 K": -379}, "vibrational_entropy_J_per_K_mol_atoms": {"50 K": 3.5, "100 K": 10.9, "200 K": 23.5, "298 K": 32.4, "600 K": 49.1, "1000 K": 61.7}, "isochoric_heat_capacity_J_per_K_mol_atoms": {"50 K": 6.8, "100 K": 14.7, "200 K": 21.2, "298 K": 23.1, "600 K": 24.5, "1000 K": 24.8}, "isochoric_specific_heat_at_298_K_J_per_g_K": 0.443, "mean_on_site_force_constant_N_per_m": {"Ba": 64, "Mg": 61, "Mn": 137, "S": 99}, "rms_displacement_along_one_axis_at_298_K_Å": {"Ba": 0.114, "Mg": 0.117, "Mn": 0.1, "S": 0.102}, "rms_displacement_along_one_axis_at_0_K_Å": {"Ba": 0.042, "Mg": 0.064, "Mn": 0.048, "S": 0.055}, "rms_displacement_by_axis_at_298_K_Å": {"Ba": {"a": 0.092, "b": 0.098, "c": 0.145}, "Mg": {"a": 0.116, "b": 0.135, "c": 0.097}, "Mn": {"a": 0.091, "b": 0.101, "c": 0.107}, "S": {"a": 0.101, "b": 0.104, "c": 0.1}}}, "ground_state": {"method": "r²SCAN", "program": "dft", "energy_above_hull_meV_per_atom": 51, "magnetic_order": "antiferromagnetic"}, "notes_on_the_results": {"notes": ["The zone's boundary is listed only where a wave doubles the cell. The softest mode there has 54% of its kinetic energy on Ba, 27% on S and 14% on Mn, and moves the atoms mostly along b. Ba moves furthest.", "The spectrum has no gap wider than 6 cm⁻¹.", "The forces are those of its calculated antiferromagnetic order at 0 K.", "The remaining notes are on the crystal's structure and ground state.", "Without a U, the gap in r²SCAN of a compound with moments on an open d shell can be several times too narrow."]}, "run_times": {"this_property": ["r²SCAN single point, 97 runs (spin-polarised): from 16 s (24 atoms, 48 k-points) to 96 s (48 atoms, 24 k-points) on 16 vCPUs, summing to 68 min.", "PBEsol+U single point (24 atoms, 20 k-points, spin-polarised): 12 s on 4 vCPUs (AMD EPYC).", "PBEsol+U single point (24 atoms, 72 k-points, spin-polarised): 19 s on 16 vCPUs (Intel Xeon).", "PBEsol+U relaxation (24 atoms, 20 k-points, spin-polarised, 6 steps): 24 s on 16 vCPUs (Intel Xeon).", "PBEsol+U single point with band energies, 3 runs (24 atoms, 72 k-points, spin-polarised): from 17 s (bands at 19 k-points) to 33 s (bands at 42 k-points) on 16 vCPUs, summing to 80 s.", "PBEsol+U DFPT permittivity and Born charges with their ground state (24 atoms, 36 k-points, further k-points of its own for the field's response, spin-polarised): 67 s on 16 vCPUs (AMD EPYC).", "phonopy, phonon spectrum and thermal properties from given force constants (12 atoms): 3 s on 4 vCPUs (AMD EPYC).", "phonopy, phonon density of states from given force constants (12 atoms): 2 s on 4 vCPUs (AMD EPYC).", "phonopy, phonon dispersion from given force constants (12 atoms): 1 s on 4 vCPUs (AMD EPYC).", "Together these used 19 vCPU-hours."]}}